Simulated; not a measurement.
{"formula": "GaP", "space_group": "F-43m", "property": "the gap in a hybrid made for molecules, with unscreened exchange at long range", "method": {"name": "a long-range corrected hybrid, starting from the crystal as relaxed in r²SCAN", "program": "dft", "settings": {"hybrid": "CAM-B3LYP"}, "run_in": "CAM-B3LYP", "as_run": ["The DFT code calculated the crystal as relaxed in r²SCAN, with no atom moved, in CAM-B3LYP, which has 19% exact exchange at short range and 65% at long range, with parameters fitted to molecules."], "in_general": "CAM-B3LYP (Yanai et al., 2004) and LC-ωPBE (Vydrov and Scuseria, 2006) lack a crystal's screening. Spin–orbit coupling and zero-point motion are left out. Allowing for those, in our tests CAM-B3LYP's gaps were 1 to 3 eV too wide in semiconductors and main-group oxides, and LC-ωPBE's 4 to 5, reaching 5 and 7 with partly filled d shells. CAM-B3LYP was within about 1 eV in alkali halides and alkaline-earth fluorides. The DFT code gives the levels and the moments. Our own scripts find the band edges, taking levels between the k-mesh's points from a like hybrid of shorter range."}, "notes": ["The DFT code calculated the crystal as relaxed in r²SCAN, with no atom moved, in CAM-B3LYP, which has 19% exact exchange at short range and 65% at long range, with parameters fitted to molecules."], "structure": {"cell": {"a": 5.451}, "sites": [["Ga", "4a", 0, 0, 0], ["P", "4c", 0.25, 0.25, 0.25]], "relaxed_in": "r²SCAN", "starting_structure": "a measured one from the Crystallography Open Database"}, "values": {"band_gap_by_CAM-B3LYP_in_eV": 4.89}, "notes_on_the_results": {"notes": ["Band gap (CAM-B3LYP): 4.89 eV, indirect, from Γ to a point near k = (0.85, 0, 0). The least direct gap is 5.28 eV, at Γ. r²SCAN's own gap is 1.84 eV, and its least direct gap is 2.36 eV. Here k is in the reciprocal axes of the conventional cell."]}, "run_times": {"this_calculation": ["CAM-B3LYP single point (2 atoms, 6×6×6 k-mesh): 6 s on 16 vCPUs (Intel Xeon).", "The DFT code, double-range-separated hybrid single point with band energies (2 atoms, 6×6×6 k-mesh, bands at 2 k-points): 36 s on 16 vCPUs (Intel Xeon).", "Together these used 11 vCPU-minutes."]}}